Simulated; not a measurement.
{"formula": "Na5Hf2F13", "space_group": "C2/m", "property": "point defect", "of": {"defect": "Na vacancy", "site": ["Na", "4i", 0.164, 0, 0.4278]}, "method": {"name": "HSE06 supercell at one k-point, with the atoms held where r²SCAN left them after a search in PBEsol, and corrected for its size", "program": "VASP 6.6.1, with our DFT code for the band gap and the permittivities, and pydefect 0.10.1 for the correction", "known_error": "This sort of defect wasn't checked systematically, but donors' levels deeper than 0.1 eV were 0.3 eV from measured ones on average, and anion vacancies' 0.5 eV; it binds localised holes less deeply than our study in r²SCAN, by up to 2 eV in the widest gaps."}, "notes": ["The remaining notes are on the crystal's structure and ground state.", "The gap of a halide in r²SCAN is typically 25 to 35% too narrow, by our tests."], "caution": "Some of these results are doubtful; see the notes after them.", "structure": {"cell": {"a": 11.526, "b": 5.476, "c": 8.376, "beta": 97.25}, "sites": [["Na", "2a", 0, 0, 0], ["Na", "4i", 0.164, 0, 0.4278], ["Na", "4i", 0.2777, 0, 0.8456], ["Hf", "4i", 0.4268, 0, 0.2558], ["F", "2d", 0, 0.5, 0.5], ["F", "8j", 0.0619, 0.2618, 0.2498], ["F", "8j", 0.1337, 0.2741, 0.9303], ["F", "8j", 0.1814, 0.2624, 0.6429]], "relaxed_in": "r²SCAN", "starting_structure": "a measured one from the Crystallography Open Database"}, "values": {"host_band_gap_eV": 9.02, "stable_charges": [0, -1], "further_charges_may_be_stable": true, "transition_levels": [{"charges": "0/-1", "above_valence_band_eV": 1.14, "below_conduction_band_eV": 7.88}]}, "ground_state": {"method": "r²SCAN", "program": "our DFT code", "energy_above_hull_meV_per_atom": 0, "magnetic_order": "none"}, "notes_on_the_results": {"notes": ["Charges from +1 to −1 were calculated, in a supercell of 60 atoms whose images lie 9.9 Å apart. There, at one mean-value k-point, away from Γ, VASP relaxed ten defect structures with PBEsol, and then, with r²SCAN, the best at each charge that the defect held. A relaxation stops, often at its first step in the second functional, once it is predicted to gain under 4 meV more in the first or 8 meV in the second, and that gain is counted. One that runs out of steps may have up to 50 meV left. The size correction (after Kumagai and Oba) uses a static permittivity of 5.8 to 6.8 by axis. Of three sites it is on the one that is lowest at a charge of −1, by 0.18 and 0.28 eV in PBEsol. Its other charges were started only there, and on another site its levels may differ.", "VASP then ran HSE06 on two of the defect's structures and on the perfect cell, with the atoms held. Those are the states that were stable in r²SCAN or might become so, and the hybrid hasn't tested any other charge. The valence-band top is the perfect cell's highest level, moved by r²SCAN's step from its k-point to the true top, and the gap of 9.0 eV is HSE06's by our DFT code. These values leave out spin–orbit coupling, which hardly changes the ground state's gap.", "As the Fermi level rises through the gap, the defect's charge goes from 0 to −1. (0/−1) lies 1.14 eV above the valence-band top and 7.88 eV below the conduction-band bottom. No positive state was found to be stable in the gap (but no starting structure put a second hole into the first one's distortion).", "Counting from the valence-band top, the study from r²SCAN's energies, in the same gap, has (0/−1) at 2.77 eV. That study's energy at a charge of 0 isn't plain r²SCAN's, whose self-interaction tends to spread a carrier. The trapped hole's energy is taken from its orbital, as calculated in the same structure without that carrier.", "At a charge of −1, its 6 nearest F (at first 2.28 to 2.34 Å away) move about 0.2 Å outwards. At a charge of 0, with one unpaired electron and 97% of the atoms' spin on two F, its 6 nearest F (at first 2.28 to 2.34 Å away) move by up to 0.2 Å outwards and 0.1 Å inwards.", "With self-interaction taken out, the study in r²SCAN traps a hole 2.77 eV from the valence-band top, at a charge of 0. Methods can differ by half an eV or more on such a carrier, even on one structure.", "HSE06 often makes so wide a gap too narrow, by a few tenths of an eV or, in the widest, by over 2 eV, so levels may lie further from one edge or both than is given, and one just inside the true gap may be missed."]}, "run_times": {"this_property": ["Our DFT code, r²SCAN single point (20 atoms, 36 k-points): 10 s on 4 vCPUs (Intel Xeon).", "Our DFT code, HSE06 single point with band energies (20 atoms, 30 k-points, bands at 2 k-points): 86 s on 16 vCPUs (Intel Xeon).", "Our DFT code, r²SCAN single point with band energies (20 atoms, 72 k-points, bands at 4 k-points): 13 s on 4 vCPUs (Intel Xeon).", "Our DFT code, r²SCAN DFPT Γ-point phonons, permittivity and Born charges with their ground state (20 atoms, 36 k-points, further k-points of its own for the field's response): 45 s on 16 vCPUs (Intel Xeon).", "pydefect, finite-size charge corrections, 17 runs: 1 to 3 s each on 4 vCPUs (AMD EPYC), summing to 37 s.", "Its runs, timed or not, include those on the perfect crystal, and the semilocal search for the defect's structures."]}}